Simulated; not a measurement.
{"material": "amorphous Ge₄₂Se₃₉Te₁₉", "family": "selector and phase-change alloys", "design": {"base": "Ge", "second": "Te", "second_percent": 19, "third": "Se", "third_percent": 39, "fourth": null, "fourth_percent": 0}, "nominal_atomic_percent": {"Ge": 42.0, "Se": 39.0, "Te": 19.0}, "method": "A learned potential (a NEP) cooled 6 melts of about 100 atoms (starting temperature 1200 K) at 0.7 K/ps, under 0.3 GPa, and another, PET-MAD, annealed them. r²SCAN+rVV10 then relaxed each glass's atoms and volume at 0 K. The melts were cooled under a load, which was chosen to bring six trial glasses near their measured densities. So fast a quench leaves more disorder than a real glass has, and the composition may really crystallise or unmix. VASP then calculated the cells in r²SCAN+rVV10 at one k-point, without spin. A cell counts as relaxed if no force is over 0.15 eV/Å. A learned potential proposes how the ions follow a strain or a field, and directions in which it slides are pinned. That can leave one cell's modulus a fifth too high. The moduli are Voigt's averages, an upper bound. Neighbours are counted within 0.4 Å of the sum of their covalent radii but not across four-membered rings, and their means are over the atoms. The mean bond length averages each kind of bond's median. The formation energy is from the elements' crystals and molecules, whose runs had their own cutoff and k-meshes, with no correction. The electrons' responses are plain r²SCAN's. The spectrum is of independent electrons on a finer mesh, with the empty bands raised by HSE06's shift. Tauc's line is fitted where α is 100,000 to 400,000 per cm. The index is at 1550 nm, from that spectrum alone. The index leaves out the defects' absorption, below the Tauc gap or under 0.25 eV in r²SCAN. A nearly gapless cell's index can be a fifth from the others'.", "check_against_measurements": {"summary": "Against measurements on chalcogenide films and glasses, this method's mean error, and its root-mean-square error in a change, were: density 3% low and 4% (32 cases, and 1 with no value); Young's modulus 14% low and 20% (32 cases); index 7% high and 11% (18 cases); dielectric constant κ 4% high and 24% (8 cases, and 2 with no value); Tauc gap 22% low and 29% (27 cases). Over amorphous materials of all sorts, they were 1% high and 2% for 50 bond lengths, and 1% high and 13% for 53 coordination numbers. Between like materials the Tauc gap did no better than predicting no change. There were too few cases to judge dielectric constant κ. No formation energy or thermal conductivity was compared.", "properties": {"density": {"bar": "met", "least_change_taken_as_resolved": "10%"}, "Young's modulus": {"bar": "missed, with an error in a change of 20%, against a bar of 13% and 44% for predicting no change", "least_change_taken_as_resolved": "22%"}, "refractive index": {"bar": "missed, with an error in a change of 11%, against a bar of 3.5% and 22% for predicting no change", "least_change_taken_as_resolved": "13%"}, "mean bond length": {"bar": "missed, with an error in a change of 2.7% among films, against a bar of 2% and 22% for predicting no change", "least_change_taken_as_resolved": "4%"}, "mean coordination number": {"bar": "missed, with an error in a change of 13% (15% among films), against a bar of 10% and 69% for predicting no change", "least_change_taken_as_resolved": "17%"}}, "failed": {"Tauc gap, between like materials": "an error in a change of 29%, against a bar of 9% and 24% for predicting no change"}}, "remarks": ["Tauc's line is fitted to the cells' mean r²SCAN spectrum of independent electrons, raised by that much, where α is 100,000 to 400,000 cm⁻¹."], "caution": "Some of these results are doubtful; see the notes after them.", "density_g_per_cm3": {"mean": 4.84, "standard_error": 0.027, "cells": 6}, "youngs_modulus_gpa": {"mean": 23.744, "standard_error": 0.889, "cells": 6}, "refractive_index": {"mean": 3.507, "standard_error": 0.092, "cells": 4}, "static_dielectric_constant": {"mean": 18.491, "standard_error": 0.717, "cells": 4}, "tauc_gap_ev": {"mean": 0.799, "standard_error": 0.046, "cells": 4}, "mean_coordination": {"mean": 2.81, "standard_error": 0.009, "cells": 6}, "mean_bond_length_angstrom": {"mean": 2.51, "standard_error": 0.008, "cells": 6}, "formation_energy_ev_per_atom": {"mean": -0.091, "standard_error": 0.002, "cells": 6}, "reuss_lower_bound_on_youngs_modulus_gpa": 22.093, "neighbours": {"Ge": {"Ge": {"number": 0.46, "median_distance_angstrom": 2.54}, "Se": {"number": 2.095, "median_distance_angstrom": 2.431}, "Te": {"number": 0.984, "median_distance_angstrom": 2.663}}, "Se": {"Ge": {"number": 2.256, "median_distance_angstrom": 2.431}}, "Te": {"Ge": {"number": 2.175, "median_distance_angstrom": 2.663}, "Te": {"number": 0.123, "median_distance_angstrom": 2.784}}}, "spectrum": {"note": "Near and below the gap it includes the defect states that so fast a quench leaves.", "photon_energy_ev": [0.3, 0.8, 1.3, 1.8, 2.3, 2.8, 3.3, 3.8], "epsilon_2": [0.0, 1.012, 3.13, 5.576, 7.183, 8.765, 10.118, 11.122]}, "notes_on_the_results": {"remarks": ["Cell 3's response to a field is kept, but is doubtful. Its gap in r²SCAN is under 0.25 eV on the spectrum's finer mesh, and defect levels often inflate such a cell's ε∞, which here is 11.6.", "Where a cell's gap on that mesh is over 0.25 eV, ε∞ is 9.9, 10.1, 10.9.", "HSE06's highest filled and lowest empty levels at Γ, which may be a defect's, lie 1.16, 0.93, 0.79, 0.79 eV apart in the cells. It puts the six levels on each side of the gap 0.38 eV further apart, on average, than r²SCAN does.", "The cells' own indices are 3.332, 3.441, 3.756, 3.494, and those cells' mean density is 4.838 g/cm³.", "These cells' mean spectrum absorbs at the index's wavelength (α is about 10,000 cm⁻¹), so that figure is the real part."]}, "run_times": ["melt and quench on a learned NEP in LAMMPS, and an anneal on PET-MAD-S 1.6, 6 runs (100 atoms): 1,063 to 1,126 s each on 4 vCPUs (AMD EPYC).", "r²SCAN+rVV10 relaxation in VASP, 6 runs (100 atoms): 331 to 1,011 s each on 16 vCPUs (AMD EPYC, Intel Xeon).", "r²SCAN response to a field in VASP, 4 runs (100 atoms): 1,503 to 3,756 s each on 16 vCPUs (AMD EPYC, Intel Xeon).", "r²SCAN+rVV10 force constants in VASP, 4 runs (100 atoms): 411 to 1,056 s each on 16 vCPUs (AMD EPYC).", "r²SCAN+rVV10 elastic constants in VASP, 6 runs (100 atoms): 760 to 1,087 s each on 16 vCPUs (AMD EPYC, Intel Xeon).", "HSE06 levels in VASP, 4 runs (100 atoms): 165 to 716 s each on 16 vCPUs (AMD EPYC, Intel Xeon).", "r²SCAN optical spectrum in VASP, 4 runs (100 atoms): 365 to 842 s each on 16 vCPUs (AMD EPYC, Intel Xeon)."]}